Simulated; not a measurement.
{"formula": "C12H14MgN4O10", "space_group": "P-1", "property": "band gap", "method": {"name": "HSE06, without phonons or spin–orbit coupling, but for the values that name the coupling", "program": "dft", "known_error": "In our tests on crystals of molecules or rare-gas atoms, HSE06's gap was 2 to 4.6 eV narrower than our G₀W₀'s and 3.8 narrower than one measured band gap, though 0.3 above one edge of absorption."}, "notes": ["Coordinates of k are in the reciprocal axes of the conventional cell."], "values": {"band_gap_eV": 4.69, "gap_type": "indirect", "valence_top_at": "zone-boundary point k = (0.5, 0, −0.5)", "conduction_bottom_at": "Γ", "least_direct_gap_eV": 4.85, "least_direct_gap_at": "zone-boundary point k = (0.5, 0, −0.5)", "band_gap_with_spin_orbit_eV": 4.69}, "structure": {"cell": {"a": 4.819, "b": 8.826, "c": 9.276, "alpha": 105.82, "beta": 99.23, "gamma": 93.32}, "sites": [["Mg", "1a", 0, 0, 0], ["C", "2i", 0.0153, 0.6826, 0.3818], ["C", "2i", 0.0254, 0.5942, 0.2233], ["C", "2i", 0.0902, 0.8699, 0.6041], ["C", "2i", 0.1266, 0.239, 0.3949], ["C", "2i", 0.2369, 0.0189, 0.7149], ["C", "2i", 0.3178, 0.2596, 0.288], ["O", "2i", 0.1519, 0.0695, 0.8381], ["O", "2i", 0.2967, 0.1577, 0.1608], ["O", "2i", 0.27, 0.8214, 0.9961], ["O", "2i", 0.4372, 0.0876, 0.6774], ["O", "2i", 0.4949, 0.379, 0.3358], ["N", "2i", 0.1639, 0.3523, 0.5336], ["N", "2i", 0.172, 0.817, 0.4651], ["H", "2i", 0.0928, 0.5226, 0.8068], ["H", "2i", 0.0678, 0.3394, 0.853], ["H", "2i", 0.2435, 0.5813, 0.2084], ["H", "2i", 0.3311, 0.873, 0.4291], ["H", "2i", 0.3123, 0.4506, 0.5682], ["H", "2i", 0.3647, 0.8317, 0.0997], ["H", "2i", 0.4248, 0.8188, 0.9383]], "relaxed_in": "r²SCAN+rVV10", "starting_structure": "a measured one from the Crystallography Open Database"}, "ground_state": {"method": "r²SCAN+rVV10", "program": "dft", "energy_above_hull_meV_per_atom": 116, "band_gap_eV": 3.74, "magnetic_order": "none"}, "notes_on_the_results": {"notes": ["Spin–orbit coupling doesn't change the gap in r²SCAN on this structure, and so is taken not to change HSE06's."]}, "run_times": {"this_property": ["HSE06 single point with band energies (41 atoms, 16 k-points, bands at 6 k-points): 45 s on 16 vCPUs (Intel Xeon).", "r²SCAN single point, 2 runs (41 atoms): 12 s (30 k-points) and 21 s (128 k-points) on 16 vCPUs (Intel Xeon).", "r²SCAN single point with band energies, 2 runs (41 atoms, 30 k-points): 22 s (bands at 22 k-points) and 29 s (bands at 109 k-points) on 16 vCPUs (Intel Xeon).", "r²SCAN+SOC single point with band energies (41 atoms, 30 k-points, with a search for the band edges over many further k-points): 59 s on 16 vCPUs (Intel Xeon).", "Together these used 50 vCPU-minutes.", "Of these, the runs added for a study of the band edges with spin–orbit coupling (methods run: r²SCAN, r²SCAN+SOC) used 38 vCPU-minutes.", "A calculation may also rest on runs that weren't added for it."]}}